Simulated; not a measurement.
{"material": "La₃In on SiGe(110)", "family": "metallic compounds on silicon and germanium", "design": {"semiconductor": "SiGe", "face": "(110)", "contact": "La3In"}, "name": "La₃In on SiGe(110)", "semiconductor": "SiGe", "semiconductor_face": "(110)", "contact": "La3In", "contact_structure": "relaxed from COD 1538828", "contact_space_group": "Pm-3m", "spin": "none, so any magnetic order is left out", "terminating_element": null, "segregated_element": null, "method": "Periodic cells of alternating semiconductor and contact, each with two interfaces and its own orientation of the contact, which takes the strain. The learned potential PET-MAD chose each cell's endings and arrangement. Our DFT code then relaxed all but the semiconductor's middle in r²SCAN (PAW, 480 eV). A barrier joins r²SCAN's Fermi level to the bulk's HSE06 band edges through the electrostatic potential in that middle, with spin–orbit coupling in the valence edge. It and the interface energy are means of the cell's two interfaces. The interface energy is against the bulk semiconductor and the strained contact, whose strain energy is the learned potential's, at the chemical potentials given, and against the pure element for any added atoms. A relaxation has settled once its forces are under 0.12 eV/Å and the next step promises under 0.03 eV, or once they are under 0.35 eV/Å and two steps have gained under 0.03 eV.", "check_against_measurements": {"summary": "This method failed its comparison with measurements on such contacts. Against published barriers of 12 compound contacts on Si and Ge, half of them sputtered nitrides and most with one reading, it was 0.30 eV off (root mean square). The difference between two contacts was 0.36 eV off, which is worse than the 0.26 eV of predicting none, and had the right sign in only 7 of 18 pairs that differ by 0.2 eV or more. Three of the nitrides, including the worst miss, had an amorphous layer at the interface, which the calculation lacks, but it fails without them too. SiGe and interface energies are unchecked. So these values are this method's, and aren't known to be a real contact's.", "properties": {}}, "notes": ["every interface is clean and at 0 K; the search lets the outer 3 to 4 Å of each crystal mix, which for a reactive metal can take up most or all of the contact, as that may be only 11 Å thick", "the search is short and can miss the lowest arrangement, and the barriers have no image lowering or band bending", "the k-mesh is shifted to leave out the zone's centre, so states at a band's very edge aren't sampled; a negative barrier means that the Fermi level lies in the band, and its size is rough", "VASP supplied the band edges' small steps from the k-mesh to the true extrema, and the spin–orbit shift", "SiGe is an ordered crystal, which stands for the alloy with equal parts"], "caution": "Some of these results are doubtful; see the notes after them.", "electron_barrier_eV": 0.67, "hole_barrier_eV": 0.36, "hse06_band_gap_eV": 1.03, "interface_energy_J_per_m2": -1.48, "values_are": "means over the cells", "cells_without_a_result": 0, "barrier_standard_error_eV": 0.14, "barrier_standard_error_is": "from the difference between a cell's two interfaces", "chemical_potentials_against_the_elements_eV": {"Si": 0.01, "Ge": 0.01, "La": -0.26, "In": -0.8}, "cells": [{"contact_face": "(110)", "contact_strains_percent": [-5.4, -5.4], "area_angstrom2": 65.2, "formula": "Ge39In6La23Si38", "electron_barrier_eV": 0.67, "hole_barrier_eV": 0.36, "interface_energy_J_per_m2": -1.48, "rough_electron_barriers_at_the_semiconductors_upper_and_lower_faces_from_the_field_in_its_middle_eV": [0.53, 0.82], "depth_of_the_deepest_atom_whose_bonding_differs_from_the_bulks_angstrom": 3.9, "k_mesh": [4, 4, 1], "largest_force_eV_per_angstrom": 0.06, "relaxation_settled": true, "thickest_mixed_layer_angstrom": 6.3, "contact_atoms": 29, "contact_atoms_over_3.6_angstrom_from_the_semiconductors": 4, "structure_from_the_learned_potential": {"lattice_angstrom": [[3.921, 5.545, 0.0], [-7.841, 5.545, 0.0], [-2.303, -1.444, 39.404]], "species": ["Ge", "In", "In", "La", "Si", "La", "La", "Ge", "La", "Si", "Ge", "Si", "La", "Si", "Ge", "Si", "La", "La", "Ge", "Ge", "Si", "Ge", "Ge", "Si", "Ge", "Ge", "Si", "Si", "Si", "Si", "Si", "Ge", "Ge", "Ge", "Si", "Si", "Si", "Ge", "Ge", "Ge", "Si", "Si", "Si", "Ge", "Ge", "Ge", "Si", "Si", "Si", "Ge", "Ge", "Ge", "Si", "Si", "Si", "Ge", "Ge", "Ge", "Si", "Si", "Si", "Ge", "Ge", "Ge", "Si", "Si", "Si", "Ge", "Ge", "Ge", "Ge", "Ge", "Si", "Si", "Si", "Ge", "Ge", "Si", "Si", "Ge", "Ge", "La", "La", "Si", "La", "La", "Ge", "Si", "Ge", "Si", "La", "La", "In", "In", "La", "La", "La", "La", "La", "La", "In", "In", "La", "La", "La", "La"], "cartesian_positions_angstrom": [[0.749, 4.767, -16.978], [-6.374, 5.865, -16.235], [-0.873, 2.402, -16.51], [-3.115, 8.026, -16.307], [-0.892, 6.018, -15.622], [2.306, 5.15, -14.494], [-3.607, 5.135, -14.514], [-2.045, 2.613, -13.867], [1.056, 1.906, -12.989], [-0.623, 4.543, -13.651], [-2.498, 9.989, -13.773], [-3.916, 8.064, -13.431], [-0.929, 7.421, -12.845], [2.166, 6.786, -11.83], [0.783, 4.661, -11.654], [-3.751, 6.749, -11.401], [-3.903, 9.909, -10.84], [-2.31, 4.11, -10.666], [-5.836, 7.065, -10.096], [-1.691, 7.515, -9.967], [0.014, 5.787, -9.624], [2.274, 6.572, -9.364], [-3.942, 4.322, -8.017], [-5.797, 8.283, -7.976], [-0.004, 4.103, -7.845], [-3.955, 9.832, -7.836], [-2.009, 2.79, -7.755], [-1.971, 8.45, -7.791], [-3.911, 5.526, -5.93], [-7.827, 5.562, -5.856], [-0.006, 5.526, -5.895], [-1.962, 6.936, -5.9], [-5.859, 6.948, -5.926], [1.955, 6.904, -5.836], [-1.96, 8.317, -3.921], [-5.881, 8.317, -3.921], [-1.96, 2.772, -3.921], [-3.921, 4.158, -3.921], [-3.921, 9.703, -3.921], [0.0, 4.158, -3.921], [-3.921, 5.545, -1.96], [0.0, 0.0, -1.96], [0.0, 5.545, -1.96], [-1.96, 6.931, -1.96], [-5.881, 6.931, -1.96], [1.96, 6.931, -1.96], [-1.96, 8.317, 0.0], [-5.881, 8.317, 0.0], [-1.96, 2.772, 0.0], [-3.921, 4.158, 0.0], [-3.921, 9.703, 0.0], [0.0, 4.158, 0.0], [-3.921, 5.545, 1.96], [-7.841, 5.545, 1.96], [0.0, 5.545, 1.96], [-1.96, 6.931, 1.96], [-5.881, 6.931, 1.96], [1.96, 6.931, 1.96], [-1.96, 8.317, 3.921], [1.96, 2.772, 3.921], [-1.96, 2.772, 3.921], [-3.921, 4.158, 3.921], [-3.921, 9.703, 3.921], [0.0, 4.158, 3.921], [-3.899, 5.545, 5.879], [-7.873, 5.566, 5.896], [0.003, 5.54, 5.87], [-1.952, 6.958, 5.914], [-5.874, 6.898, 5.848], [1.93, 6.964, 5.919], [0.035, 4.056, 7.758], [-3.922, 9.754, 7.864], [-2.016, 2.794, 7.944], [-1.947, 8.392, 7.87], [-5.712, 8.16, 7.867], [-3.974, 4.323, 7.933], [-4.646, 6.499, 9.468], [-0.28, 5.476, 9.661], [-8.28, 5.129, 10.079], [1.735, 6.949, 9.936], [-1.934, 7.22, 9.959], [-3.374, 4.324, 11.197], [0.564, 2.7, 10.675], [-6.164, 5.566, 11.226], [-3.545, 8.478, 12.173], [0.266, 6.054, 12.515], [1.404, 3.42, 13.72], [-2.544, 6.023, 13.877], [-0.944, 8.429, 14.068], [2.561, 5.526, 14.596], [-5.735, 6.014, 14.251], [-1.666, 3.203, 14.727], [-3.731, 8.898, 15.4], [0.101, 6.274, 15.843], [-0.548, 0.465, 17.556], [-4.82, 3.84, 17.184], [1.286, 3.29, 16.937], [-2.889, 6.31, 17.155], [-0.032, 6.501, 19.148], [-3.522, 8.873, 20.12], [-1.712, 3.496, 18.459], [-5.482, 6.331, 19.43], [0.987, 3.822, 20.614], [-2.233, 6.044, 21.231], [-0.585, 1.107, 20.803], [-4.15, 3.625, 20.944]]}, "structure_relaxed_in_r2scan": {"lattice_angstrom": [[3.921, 5.545, 0.0], [-7.841, 5.545, 0.0], [-2.215, -1.413, 39.774]], "species": ["Ge", "In", "In", "La", "Si", "La", "La", "Ge", "La", "Si", "Ge", "Si", "La", "Si", "Ge", "Si", "La", "La", "Ge", "Ge", "Si", "Ge", "Ge", "Si", "Ge", "Ge", "Si", "Si", "Si", "Si", "Si", "Ge", "Ge", "Ge", "Si", "Si", "Si", "Ge", "Ge", "Ge", "Si", "Si", "Si", "Ge", "Ge", "Ge", "Si", "Si", "Si", "Ge", "Ge", "Ge", "Si", "Si", "Si", "Ge", "Ge", "Ge", "Si", "Si", "Si", "Ge", "Ge", "Ge", "Si", "Si", "Si", "Ge", "Ge", "Ge", "Ge", "Ge", "Si", "Si", "Si", "Ge", "Ge", "Si", "Si", "Ge", "Ge", "La", "La", "Si", "La", "La", "Ge", "Si", "Ge", "Si", "La", "La", "In", "In", "La", "La", "La", "La", "La", "La", "In", "In", "La", "La", "La", "La"], "cartesian_positions_angstrom": [[0.763, 4.787, -16.99], [-6.269, 5.739, -16.334], [-0.863, 2.477, -16.439], [-3.063, 7.988, -16.352], [-0.905, 6.027, -15.686], [2.334, 5.17, -14.443], [-3.552, 5.112, -14.436], [-2.016, 2.615, -13.764], [1.066, 1.925, -13.023], [-0.564, 4.524, -13.678], [-2.478, 9.978, -13.846], [-3.878, 8.072, -13.458], [-0.898, 7.391, -12.862], [2.227, 6.739, -11.802], [0.796, 4.67, -11.631], [-3.736, 6.772, -11.406], [-3.792, 9.943, -10.826], [-2.315, 4.101, -10.658], [-5.837, 7.079, -10.094], [-1.663, 7.566, -9.982], [0.0, 5.8, -9.582], [2.268, 6.545, -9.34], [-3.922, 4.307, -7.997], [-5.794, 8.297, -7.964], [-0.009, 4.098, -7.823], [-3.931, 9.835, -7.82], [-1.996, 2.77, -7.738], [-1.955, 8.439, -7.775], [-3.908, 5.522, -5.915], [-7.824, 5.56, -5.845], [-0.018, 5.527, -5.881], [-1.974, 6.93, -5.887], [-5.862, 6.943, -5.921], [1.955, 6.888, -5.824], [-1.96, 8.317, -3.921], [-5.881, 8.317, -3.921], [-1.96, 2.772, -3.921], [-3.921, 4.158, -3.921], [-3.921, 9.703, -3.921], [0.0, 4.158, -3.921], [-3.921, 5.545, -1.96], [0.0, 0.0, -1.96], [0.0, 5.545, -1.96], [-1.96, 6.931, -1.96], [-5.881, 6.931, -1.96], [1.96, 6.931, -1.96], [-1.96, 8.317, 0.0], [-5.881, 8.317, 0.0], [-1.96, 2.772, 0.0], [-3.921, 4.158, 0.0], [-3.921, 9.703, 0.0], [0.0, 4.158, 0.0], [-3.921, 5.545, 1.96], [-7.841, 5.545, 1.96], [0.0, 5.545, 1.96], [-1.96, 6.931, 1.96], [-5.881, 6.931, 1.96], [1.96, 6.931, 1.96], [-1.96, 8.317, 3.921], [1.96, 2.772, 3.921], [-1.96, 2.772, 3.921], [-3.921, 4.158, 3.921], [-3.921, 9.703, 3.921], [0.0, 4.158, 3.921], [-3.903, 5.544, 5.883], [-7.848, 5.569, 5.859], [-0.002, 5.532, 5.872], [-1.963, 6.965, 5.922], [-5.874, 6.919, 5.856], [1.947, 6.927, 5.873], [-0.021, 4.081, 7.804], [-3.919, 9.806, 7.844], [-2.041, 2.745, 7.857], [-1.955, 8.423, 7.857], [-5.728, 8.229, 7.859], [-3.934, 4.304, 7.934], [-4.74, 6.587, 9.445], [-0.345, 5.563, 9.674], [-8.291, 5.195, 10.039], [1.709, 6.976, 9.893], [-1.972, 7.34, 9.997], [-3.451, 4.452, 11.11], [0.396, 2.772, 10.743], [-6.228, 5.68, 11.202], [-3.667, 8.612, 12.237], [0.249, 6.171, 12.491], [1.238, 3.492, 13.665], [-2.57, 6.076, 13.77], [-1.117, 8.373, 14.231], [2.632, 5.478, 14.448], [-5.798, 6.071, 14.286], [-1.765, 3.222, 14.866], [-3.676, 8.987, 15.528], [0.081, 6.175, 15.783], [-0.626, 0.51, 17.595], [-4.849, 3.539, 17.56], [1.299, 3.282, 16.929], [-3.033, 6.251, 17.059], [0.116, 6.346, 18.89], [-3.649, 8.811, 20.344], [-1.691, 3.502, 18.729], [-5.587, 6.257, 19.533], [0.964, 3.84, 20.935], [-2.039, 6.04, 21.505], [-0.571, 1.082, 21.196], [-4.091, 3.782, 21.257]]}}], "notes_on_the_results": {"notes": ["the chemical potentials given are in the middle of the range that the two crystals allow; the search could add or remove atoms at those, as if from a reservoir, and the interface energy includes what that gained; had the two crystals been their only source, with pure elements left over, the same cells would give about −1.3 J/m², or less if those elements reacted in turn", "in its cell the two crystals have mixed, so the interface isn't abrupt: the barrier there is that of the mixed layer found, and not of the contact's own crystal and face, and the interface energy includes the heat of that reaction, as far as this thin cell and short search let it go"]}, "run_times": ["structure search with the learned potential PET-MAD, 2 runs (106 atoms): 326 to 974 s each on 16 vCPUs (AMD EPYC).", "r²SCAN relaxation in our DFT code (106 atoms): 416 s on 16 vCPUs (Intel Xeon).", "r²SCAN single point in our DFT code (106 atoms): 455 s on 16 vCPUs (AMD EPYC)."]}